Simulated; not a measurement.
{"material": "amorphous SiO₂/largely crystalline HfO₂ with an oxide layer of 75% Ge and 25% Sr", "family": "dipole layers between amorphous silica and largely crystalline hafnia", "design": {"dopant": "Ge", "codopant": "Sr", "share": 25}, "added_cations_1e14_per_cm2": {"Ge": 5.44, "Sr": 1.81}, "method": "Learned potentials made this structure. NEP89 quenched the two films, and PET-MAD relaxed them, and then, with every mass set to 25 u, melted the middle of the stack at 5000 K, held it at 3200 K for 4.5 ps, cooled it to 1400 K in 9 ps and then to 100 K, and relaxed it. r²SCAN at 500 eV (PAW, Γ point, dipole correction) then relaxed it for up to 12 steps, towards 0.12 eV/Å. Atoms tagged 0 stayed where the potentials put them, and those tagged 2 moved as one body. The undoped stacks' and crystalline oxides' values were calculated beforehand in the DFT code, with the same PAW files. A threshold shift is the vacuum step of a blank, which is the same stack with a layer of HfO₂, less this stack's.", "check_against_measurements": "This method missed its check: for six elements, differences between mean shifts were 0.32 V off, where 0.25 was allowed and predicting no change gives 0.44. That supports a large change's direction, and not its size. The other quantities are unchecked. No measured shift was compared for Ge. Measured with Sr alone, in other stacks: the most negative of five caps of unknown dose (Kirsch et al., Applied Physics Letters, 2008), whose shifts were 0.25 to 0.6 V in size (Sivasubramani et al., VLSI Symposium 2007).", "limits": "There is no silicon channel, gate metal or fixed charge, and the layer was put at the interface by hand. The potentials have no explicit long-range electrostatics. PET-MAD's energies favour large dipoles more than r²SCAN's do, so it probably exaggerates differences between layers. The slab's free faces can set its gap. The melt's height is fixed by an assumed volume for each oxide, which the added thickness mostly repeats.", "note": "This is one small glass. Its step scatters from glass to glass by 0.6 to 1.2 V, depending on the layer, so only the mean of many is a prediction. A state's shares are as the DFT code divides it among the atoms, and another division would give other shares.", "zero_of_the_shifts": "The blank only adds HfO₂ to HfO₂, which should shift nothing, yet its vacuum step lies 0.26 ± 0.05 V from that of the stack with no layer, for an unknown cause. So the zero of these shifts is unsure by about that much, and those from the blank were mostly more negative than the measured ones.", "threshold_shift_of_all_cells_V": {"mean": -0.5, "standard_error": 0.07, "cells": 128, "mean_from_the_stack_with_no_layer": -0.235}, "r2SCAN": {"vacuum_step_hafnia_less_silica_eV": -2.07, "slab_gap_eV": 3.549, "highest_filled_state_shares": {"O": 0.95, "Si": 0.01, "Hf": 0.03, "Sr": 0.0, "Ge": 0.01}, "lowest_empty_state_shares": {"O": 0.41, "Si": 0.0, "Hf": 0.56, "Sr": 0.0, "Ge": 0.03}, "threshold_shift_V": 1.054, "largest_force_left_eV_per_angstrom": 0.085, "dopants": {"Ge": {"effective_coordination_number": 4.43, "oxygen_bond_angstrom": 1.792, "share_of_its_oxygens_on_Si": 0.25, "share_of_its_oxygens_on_Hf": 0.67}, "Sr": {"effective_coordination_number": 4.73, "oxygen_bond_angstrom": 2.576, "share_of_its_oxygens_on_Si": 0.7, "share_of_its_oxygens_on_Hf": 0.4}}, "Si_O_Si_bridges": 42, "oxygens_on_one_Si": 12, "O_O_bonds": 0}, "structure_from_the_learned_potentials": {"cell_angstrom": [10.5, 10.5, 29.0], "elements": "O Si O O O Si Si Si Si O O Si O O O O Si O O O O O O Si O Si O O O O O Si O O O O Si O O Si O O Si O Si Si O O O Si Si Si Si O Si Si O Si O O O Si Si O O O O O O O O O O Hf O O O Hf Hf Hf O O O Hf O O O O Hf Hf Hf Hf O Hf Hf O O O O O Hf Hf O O O Hf Hf Hf O O O O O O O Hf O O O O O O O Hf O O Hf Hf Hf O O Hf O O O O Hf O O O O O O Hf Sr Sr O Ge Ge O Ge O O O O Ge Ge O O Ge O O O O O O", "tags": "1001110111111100000110001101011101111010101110000101000111010000011100012222111221212111111121221122212122212222111211122112121221112211221122121111111111111111111111", "positions_angstrom": [[5.94, 0.233, 11.039], [4.524, 10.298, 5.749], [1.972, 4.996, 6.295], [3.551, 10.379, 10.016], [3.787, 3.608, 10.719], [4.746, 3.078, 11.881], [3.104, 3.962, 6.865], [10.34, 3.648, 11.305], [6.667, 9.592, 10.187], [0.932, 7.636, 10.483], [7.202, 1.644, 13.149], [10.159, 8.522, 9.987], [0.158, 10.071, 10.214], [8.006, 4.054, 13.433], [4.598, 0.019, 7.387], [3.506, 0.895, 5.086], [0.924, 6.164, 6.76], [7.426, 4.479, 6.142], [9.435, 8.549, 8.459], [0.746, 2.28, 11.185], [6.692, 8.164, 11.089], [1.912, 10.171, 6.69], [0.801, 6.593, 8.329], [9.848, 1.529, 6.093], [8.845, 6.554, 13.651], [10.29, 3.945, 16.453], [3.828, 8.836, 5.525], [8.839, 3.004, 11.2], [4.62, 3.964, 6.198], [4.712, 3.945, 13.264], [5.132, 5.83, 10.132], [1.141, 6.148, 9.864], [3.237, 8.404, 8.043], [9.212, 0.368, 12.375], [0.279, 1.373, 17.832], [2.653, 5.911, 10.393], [4.363, 0.122, 11.47], [7.57, 10.186, 7.342], [9.909, 0.666, 14.926], [2.565, 8.672, 6.569], [9.065, 7.705, 10.838], [9.697, 3.078, 6.5], [7.622, 2.966, 12.284], [6.147, 5.456, 14.98], [4.962, 4.335, 14.827], [2.15, 1.126, 5.969], [9.974, 0.565, 7.406], [9.91, 5.659, 6.376], [6.497, 2.114, 6.729], [3.866, 4.953, 9.795], [7.138, 0.727, 6.159], [7.675, 7.023, 10.43], [8.919, 4.444, 6.848], [8.658, 4.427, 8.466], [4.135, 9.626, 8.672], [7.276, 5.1, 9.119], [5.576, 9.045, 9.114], [9.289, 5.017, 13.738], [6.092, 4.233, 8.344], [1.415, 0.082, 12.806], [2.488, 2.455, 6.865], [8.942, 10.105, 8.224], [6.124, 3.7, 6.801], [1.508, 7.546, 6.086], [8.492, 1.073, 5.314], [7.634, 5.408, 10.753], [8.075, 10.235, 9.683], [0.312, 4.789, 10.227], [3.309, 4.565, 8.33], [6.03, 0.002, 5.213], [0.724, 1.404, 5.236], [6.276, 3.172, 11.395], [3.596, 2.71, 22.096], [5.346, 3.826, 22.378], [0.1, 5.236, 21.896], [5.34, 5.197, 23.846], [6.945, 9.027, 18.671], [6.803, 0.286, 19.65], [7.095, 4.996, 19.746], [7.099, 1.243, 23.487], [7.097, 10.487, 21.905], [1.795, 4.469, 20.16], [1.845, 10.447, 23.859], [5.171, 2.695, 17.869], [7.094, 7.96, 22.088], [6.804, 1.518, 17.95], [0.23, 7.133, 19.136], [2.16, 1.06, 19.51], [8.907, 8.161, 18.481], [3.697, 5.141, 19.819], [10.374, 5.23, 19.714], [1.874, 7.939, 18.398], [3.585, 5.237, 21.896], [8.741, 1.019, 17.014], [8.85, 3.825, 22.38], [8.843, 5.2, 23.848], [4.908, 1.177, 19.56], [3.474, 9.469, 18.227], [8.852, 10.448, 23.857], [5.347, 10.448, 23.86], [5.344, 9.078, 22.388], [5.119, 7.989, 18.758], [3.593, 10.486, 21.904], [2.152, 0.006, 15.481], [0.099, 2.71, 22.098], [3.59, 6.488, 23.481], [1.847, 3.828, 22.384], [0.147, 0.2, 19.69], [0.098, 10.488, 21.9], [0.093, 7.962, 22.091], [5.35, 2.39, 23.907], [1.839, 7.641, 23.911], [5.306, 3.828, 20.102], [5.611, 6.397, 19.834], [6.609, 4.596, 17.759], [3.598, 1.241, 23.487], [9.191, 9.16, 20.2], [10.241, 4.673, 17.884], [5.292, 3.079, 15.768], [1.849, 2.39, 23.914], [5.344, 7.638, 23.909], [1.983, 9.231, 20.324], [8.956, 9.322, 16.816], [7.092, 6.491, 23.476], [9.164, 2.828, 16.38], [7.089, 5.236, 21.892], [8.926, 8.034, 14.997], [8.845, 9.078, 22.384], [0.099, 1.239, 23.488], [8.753, 0.884, 19.232], [10.448, 4.452, 12.718], [2.068, 0.65, 17.368], [7.101, 2.711, 22.093], [8.84, 7.64, 23.908], [3.56, 5.088, 15.186], [3.329, 7.028, 19.384], [1.842, 9.078, 22.384], [3.592, 7.961, 22.097], [7.831, 9.252, 13.975], [3.683, 4.348, 17.916], [1.843, 5.198, 23.858], [8.848, 2.391, 23.914], [8.818, 3.99, 20.287], [0.092, 6.492, 23.481], [4.392, 7.208, 11.935], [5.054, 0.793, 14.7], [4.179, 1.581, 12.238], [0.817, 10.17, 14.414], [2.578, 4.918, 16.608], [1.996, 6.501, 17.006], [6.63, 5.961, 16.594], [8.389, 6.404, 19.356], [9.951, 4.942, 15.221], [8.12, 6.883, 16.606], [0.296, 8.528, 14.599], [8.315, 0.475, 13.965], [3.52, 10.459, 19.978], [1.422, 3.62, 16.297], [7.401, 0.785, 15.511], [0.232, 0.642, 11.63], [7.371, 6.733, 8.83], [5.096, 9.375, 20.325], [0.69, 9.514, 18.106], [4.177, 9.481, 12.552], [5.394, 7.118, 17.027], [3.78, 1.578, 17.101]]}, "structure_after_r2SCAN": {"cell_angstrom": [10.5, 10.5, 29.0], "elements": "O Si O O O Si Si Si Si O O Si O O O O Si O O O O O O Si O Si O O O O O Si O O O O Si O O Si O O Si O Si Si O O O Si Si Si Si O Si Si O Si O O O Si Si O O O O O O O O O O Hf O O O Hf Hf Hf O O O Hf O O O O Hf Hf Hf Hf O Hf Hf O O O O O Hf Hf O O O Hf Hf Hf O O O O O O O Hf O O O O O O O Hf O O Hf Hf Hf O O Hf O O O O Hf O O O O O O Hf Sr Sr O Ge Ge O Ge O O O O Ge Ge O O Ge O O O O O O", "tags": "1001110111111100000110001101011101111010101110000101000111010000011100012222111221212111111121221122212122212222111211122112121221112211221122121111111111111111111111", "positions_angstrom": [[5.898, 0.186, 11.049], [4.524, 10.298, 5.749], [1.972, 4.996, 6.295], [3.525, 10.346, 10.013], [3.653, 3.528, 10.652], [4.614, 3.008, 11.808], [3.104, 3.962, 6.865], [10.216, 3.67, 11.293], [6.654, 9.577, 10.181], [0.926, 7.648, 10.476], [7.066, 1.612, 13.048], [10.153, 8.523, 9.981], [0.114, 10.086, 10.2], [7.789, 4.012, 13.367], [4.598, 0.019, 7.387], [3.506, 0.895, 5.086], [0.924, 6.164, 6.76], [7.426, 4.479, 6.142], [9.435, 8.549, 8.459], [0.62, 2.297, 11.233], [6.689, 8.146, 11.071], [1.912, 10.171, 6.69], [0.801, 6.593, 8.329], [9.848, 1.529, 6.093], [8.508, 6.518, 13.566], [9.984, 3.861, 16.337], [3.828, 8.836, 5.525], [8.725, 2.992, 11.153], [4.62, 3.964, 6.198], [4.538, 3.89, 13.169], [5.087, 5.751, 10.199], [1.11, 6.148, 9.871], [3.237, 8.404, 8.043], [9.083, 0.276, 12.332], [-0.057, 1.293, 17.782], [2.606, 5.883, 10.413], [4.322, 0.059, 11.462], [7.57, 10.186, 7.342], [9.666, 0.57, 14.887], [2.565, 8.672, 6.569], [9.064, 7.688, 10.826], [9.697, 3.078, 6.5], [7.474, 2.934, 12.198], [5.887, 5.346, 14.894], [4.708, 4.22, 14.741], [2.15, 1.126, 5.969], [9.974, 0.565, 7.406], [9.91, 5.659, 6.376], [6.497, 2.114, 6.729], [3.806, 4.921, 9.813], [7.138, 0.727, 6.159], [7.674, 7.008, 10.421], [8.919, 4.444, 6.848], [8.658, 4.427, 8.466], [4.135, 9.626, 8.672], [7.274, 5.096, 9.104], [5.574, 9.035, 9.102], [9.03, 5.009, 13.674], [6.092, 4.233, 8.344], [1.258, 0.073, 12.816], [2.488, 2.455, 6.865], [8.942, 10.105, 8.224], [6.124, 3.7, 6.801], [1.508, 7.546, 6.086], [8.492, 1.073, 5.314], [7.62, 5.393, 10.739], [8.054, 10.234, 9.677], [0.249, 4.803, 10.237], [3.309, 4.565, 8.33], [6.03, 0.002, 5.213], [0.724, 1.404, 5.236], [6.137, 3.13, 11.304], [3.254, 2.556, 21.975], [5.004, 3.672, 22.256], [-0.242, 5.082, 21.774], [4.998, 5.043, 23.725], [6.606, 8.883, 18.555], [6.475, 0.132, 19.537], [6.765, 4.871, 19.634], [6.757, 1.089, 23.365], [6.755, 10.332, 21.784], [1.456, 4.328, 20.058], [1.503, 10.293, 23.737], [4.846, 2.574, 17.788], [6.752, 7.806, 21.966], [6.474, 1.393, 17.85], [-0.088, 7.007, 18.982], [1.83, 0.914, 19.432], [8.574, 8.038, 18.356], [3.347, 5.007, 19.691], [10.04, 5.118, 19.607], [1.539, 7.818, 18.225], [3.243, 5.083, 21.774], [8.42, 0.945, 16.918], [8.508, 3.671, 22.259], [8.501, 5.046, 23.726], [4.576, 1.02, 19.466], [3.154, 9.34, 18.12], [8.51, 10.293, 23.736], [5.005, 10.294, 23.739], [5.002, 8.924, 22.266], [4.777, 7.847, 18.643], [3.252, 10.332, 21.782], [1.882, -0.176, 15.456], [-0.243, 2.556, 21.976], [3.248, 6.334, 23.36], [1.505, 3.673, 22.262], [-0.194, 0.076, 19.587], [-0.244, 10.334, 21.778], [-0.249, 7.808, 21.969], [5.008, 2.236, 23.785], [1.497, 7.486, 23.789], [4.965, 3.688, 19.959], [5.26, 6.261, 19.718], [6.297, 4.497, 17.652], [3.256, 1.087, 23.365], [8.845, 9.02, 20.089], [9.98, 4.538, 17.793], [4.993, 2.962, 15.691], [1.507, 2.236, 23.793], [5.003, 7.484, 23.787], [1.656, 9.072, 20.203], [8.634, 9.236, 16.724], [6.75, 6.336, 23.355], [8.856, 2.749, 16.26], [6.747, 5.082, 21.77], [8.632, 7.99, 14.907], [8.503, 8.924, 22.262], [-0.243, 1.085, 23.366], [8.408, 0.757, 19.148], [10.24, 4.487, 12.702], [1.727, 0.573, 17.29], [6.759, 2.557, 21.972], [8.498, 7.486, 23.786], [3.295, 4.961, 15.074], [2.97, 6.872, 19.213], [1.501, 8.924, 22.263], [3.25, 7.807, 21.975], [7.567, 9.203, 13.862], [3.33, 4.226, 17.792], [1.501, 5.044, 23.736], [8.506, 2.237, 23.792], [8.484, 3.862, 20.169], [-0.249, 6.338, 23.359], [4.458, 7.14, 12.001], [4.737, 0.622, 14.667], [4.082, 1.514, 12.204], [0.562, 10.07, 14.349], [2.262, 4.802, 16.455], [1.674, 6.392, 16.822], [6.351, 5.861, 16.499], [8.06, 6.277, 19.253], [9.636, 4.94, 15.181], [7.827, 6.8, 16.529], [0.007, 8.434, 14.494], [8.092, 0.416, 13.871], [3.19, 10.305, 19.862], [1.105, 3.506, 16.132], [7.123, 0.7, 15.403], [0.1, 0.65, 11.618], [7.35, 6.727, 8.822], [4.767, 9.217, 20.216], [0.363, 9.416, 17.997], [4.129, 9.446, 12.576], [5.096, 7.011, 16.906], [3.464, 1.456, 17.02]]}, "run_times": ["melt and quench of 2 cells with the learned potential PET-MAD, 64 runs (166 atoms): 2,012 to 7,295 s each on 4 vCPUs (AMD EPYC, Intel Xeon).", "r²SCAN relaxation, 128 runs (166 atoms): 103 to 1,021 s each on 16 vCPUs (AMD EPYC, Intel Xeon).", "HSE06 single point, 4 runs (166 atoms): 735 to 802 s each on 16 vCPUs (AMD EPYC, Intel Xeon)."]}